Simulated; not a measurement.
{"material": "amorphous Sc₀.₈Si₀.₂O₁.₆ on 4H-SiC", "family": "amorphous insulators on GaN and silicon carbide", "design": {"channel": "4H-SiC", "host": "Sc", "guest": "Si", "share": 0.2, "nitrogen": 0}, "what": "one cell of amorphous Sc₀.₈Si₀.₂O₁.₆", "formula": "Sc32O64Si8", "method": "Quenched from the melt with the learned potential PET-MAD, which also gave the vibrations, and relaxed with its cell in r²SCAN (our DFT code). The gap with vibrations is from one snapshot, so its difference from the gap at rest is noisy. A gap is at Γ. It passes over one filled level for every 20 anions, and up to as many empty ones that are spread over fewer than ten atoms. Our DFT code is version 0.2.0, and VASP is version 6.6.1, in our patched build r10. PET-MAD gives forces in two ways, as the gradient of its energy and by a quicker direct prediction, which needn't agree with it. This cell was quenched with the gradient, and the glasses in the method's own check against measurements with the direct forces. The optical permittivity is from r²SCAN in VASP.", "check_against_measurements": {"summary": "Barriers for holes were compared with 18 photoemission values from three groups, mostly of simple oxides on GaN. A change of insulator within one group's values was 0.63 eV off, against 1.03 eV for predicting no change, but among the metal oxides alone it was hardly better than predicting no change. Barriers for electrons failed the same check (1.6 eV off, no better than no change), and oxynitrides, the interface's own dipole and the other properties are unchecked.", "properties": {"barrier for holes": {"bar": "missed, with an error in a change of 0.63 eV, where 0.5 was allowed and predicting no change gives 1.03", "least_change_taken_as_resolved": "0.65 eV"}}, "failed": {"barrier for electrons": "an error in a change of 1.63 eV, against a bar of 0.50 and 1.60 for predicting no change"}}, "known_limit": "Against 12 measured cases on GaN and SiC, ten of this method's conduction edges were within about 0.8 eV, as often high as low. MgO's was about 3 eV too low, and that of an oxide of Al and Ti 1.5 eV too high. So a change in the barrier for electrons between insulators was no better than predicting none.", "caveats": ["By our own rule, a cell is partly crystallised if its cations' strongest Bragg peak is over half a perfect crystal's. Glassy ones have 0.15 to 0.4 of it, and some lie between.", "The hybrid's gaps of these glasses can miss those of real films by about 2 eV either way. Silica's is 9.9 eV against a measured 8.9 (Afanas'ev and Stesmans, 2000), and MgO's barriers on GaN are 2.3 eV for holes and 0.1 for electrons, against a measured 1.2 and 2.8 (Supardan and colleagues, 2019)."], "quench_ps": 13.8, "partly_crystallised": false, "density_g_cm3": 3.521, "optical_permittivity_zz": 3.831, "gap_ev": {"r2scan": 4.475, "hse06": 5.718, "dielectric_dependent_pbe0": 6.6, "dielectric_dependent_pbe0_with_vibrations": 6.291}, "cations": {"Sc": {"anions_around": 6.0, "median_bond_angstrom": 2.121}, "Si": {"anions_around": 4.125, "median_bond_angstrom": 1.634}}, "largest_force_left_ev_angstrom": 0.025, "structure_from_learned_potential": {"lattice_angstrom": [[10.824, 0.0, 0.0], [0.0, 10.824, 0.0], [0.0, 0.0, 10.824]], "sites_fractional": [["O", 0.7463, 0.0794, 0.6235], ["Sc", 0.8735, 0.3632, 0.072], ["Sc", 0.0178, 0.3195, 0.7675], ["Sc", 0.7035, 0.096, 0.8081], ["O", 0.4916, 0.1264, 0.1258], ["O", 0.5621, 0.209, 0.8654], ["O", 0.7605, 0.1262, 0.9873], ["Sc", 0.5593, 0.5165, 0.9195], ["Sc", 0.9883, 0.6092, 0.7537], ["Si", 0.4516, 0.7063, 0.4209], ["O", 0.7404, 0.7344, 0.2379], ["O", 0.7836, 0.3966, 0.4914], ["Sc", 0.6395, 0.8001, 0.9507], ["Sc", 0.3939, 0.2683, 0.8556], ["O", 0.2523, 0.1627, 0.4131], ["O", 0.5563, 0.6426, 0.5122], ["O", 0.0192, 0.1965, 0.6343], ["O", 0.4848, 0.3922, 0.0461], ["Sc", 0.28, 0.556, 0.7669], ["O", 0.9802, 0.4471, 0.3667], ["Sc", 0.3239, 0.9642, 0.418], ["Sc", 0.4311, 0.4637, 0.2128], ["O", 0.2068, 0.4026, 0.4378], ["O", 0.6176, 0.927, 0.8184], ["O", 0.864, 0.6333, 0.4564], ["Si", 0.7769, 0.4038, 0.8225], ["O", 0.6233, 0.513, 0.2701], ["Si", 0.8321, 0.8655, 0.1817], ["O", 0.5434, 0.35, 0.5344], ["Sc", 0.8428, 0.2218, 0.5554], ["O", 0.4968, 0.8736, 0.0418], ["O", 0.092, 0.6059, 0.0728], ["Sc", 0.0911, 0.0792, 0.5092], ["O", 0.0273, 0.9029, 0.5949], ["O", 0.3478, 0.7826, 0.5021], ["O", 0.7196, 0.9642, 0.2354], ["O", 0.1528, 0.4388, 0.8213], ["Sc", 0.1316, 0.9447, 0.1852], ["O", 0.0366, 0.3919, 0.1466], ["O", 0.3492, 0.0704, 0.8351], ["O", 0.1105, 0.7261, 0.8591], ["Si", 0.9017, 0.4903, 0.4871], ["Sc", 0.524, 0.9563, 0.208], ["O", 0.1501, 0.1581, 0.1748], ["Si", 0.1332, 0.1666, 0.0232], ["O", 0.4594, 0.3156, 0.3187], ["Sc", 0.1067, 0.3125, 0.3108], ["O", 0.2929, 0.5946, 0.9631], ["O", 0.9681, 0.1772, 0.3939], ["Sc", 0.6206, 0.0238, 0.4971], ["O", 0.8092, 0.8529, 0.0316], ["O", 0.0032, 0.2214, 0.9634], ["Sc", 0.7122, 0.7471, 0.4335], ["O", 0.2213, 0.8159, 0.0623], ["O", 0.7138, 0.1707, 0.4124], ["O", 0.5292, 0.8074, 0.3426], ["O", 0.8348, 0.5346, 0.1455], ["O", 0.961, 0.7903, 0.229], ["O", 0.1292, 0.9402, 0.3749], ["Sc", 0.2263, 0.5814, 0.4729], ["O", 0.9357, 0.0012, 0.1682], ["O", 0.4816, 0.0548, 0.3718], ["O", 0.132, 0.0206, 0.9876], ["O", 0.68, 0.4908, 0.7557], ["O", 0.1533, 0.6555, 0.6399], ["Sc", 0.6428, 0.3411, 0.3735], ["Sc", 0.5361, 0.4969, 0.6336], ["Sc", 0.3573, 0.3167, 0.4987], ["Sc", 0.615, 0.2363, 0.0443], ["O", 0.3347, 0.8279, 0.7919], ["O", 0.2404, 0.0037, 0.6138], ["Sc", 0.5156, 0.8271, 0.7034], ["Si", 0.7041, 0.5999, 0.1772], ["O", 0.9702, 0.4678, 0.6203], ["Sc", 0.8409, 0.8942, 0.6525], ["O", 0.2673, 0.382, 0.1917], ["Sc", 0.352, 0.175, 0.2376], ["O", 0.3778, 0.6026, 0.3416], ["O", 0.5499, 0.6863, 0.8215], ["O", 0.6246, 0.6312, 0.0547], ["Sc", 0.003, 0.8055, 0.4245], ["Si", 0.3523, 0.0763, 0.6855], ["O", 0.1088, 0.665, 0.3629], ["Sc", 0.3424, 0.9227, 0.9537], ["O", 0.7581, 0.2766, 0.192], ["O", 0.3522, 0.5076, 0.5968], ["O", 0.7151, 0.3878, 0.9597], ["O", 0.3423, 0.2258, 0.6674], ["O", 0.3185, 0.9761, 0.226], ["O", 0.911, 0.4613, 0.8644], ["Sc", 0.1722, 0.8302, 0.6968], ["O", 0.2424, 0.2556, 0.9727], ["O", 0.4727, 0.0143, 0.6211], ["O", 0.8362, 0.886, 0.4438], ["Sc", 0.828, 0.1217, 0.2737], ["Sc", 0.9988, 0.5898, 0.2333], ["Sc", 0.9106, 0.0222, 0.9734], ["O", 0.8721, 0.9936, 0.8055], ["O", 0.4332, 0.4451, 0.8015], ["O", 0.868, 0.7274, 0.7197], ["Si", 0.1793, 0.6939, 0.9899], ["O", 0.8158, 0.2786, 0.7504], ["O", 0.6522, 0.8535, 0.5769], ["Sc", 0.1852, 0.4365, 0.0349]]}, "structure_after_r2scan": {"lattice_angstrom": [[10.867, 0.023, 0.068], [0.023, 10.778, 0.141], [0.068, 0.141, 10.822]], "sites_fractional": [["O", 0.7458, 0.0802, 0.6238], ["Sc", 0.8753, 0.3655, 0.0697], ["Sc", 0.0187, 0.3186, 0.7666], ["Sc", 0.7054, 0.0993, 0.8082], ["O", 0.4928, 0.1285, 0.1276], ["O", 0.5636, 0.211, 0.866], ["O", 0.7618, 0.1264, 0.9851], ["Sc", 0.5616, 0.5187, 0.9182], ["Sc", 0.9901, 0.6086, 0.7531], ["Si", 0.4548, 0.7027, 0.4171], ["O", 0.746, 0.7315, 0.2356], ["O", 0.7821, 0.3975, 0.4933], ["Sc", 0.6414, 0.8025, 0.9514], ["Sc", 0.3953, 0.2667, 0.8544], ["O", 0.2505, 0.1637, 0.4114], ["O", 0.5593, 0.6378, 0.5078], ["O", 0.0196, 0.1987, 0.6331], ["O", 0.4888, 0.3956, 0.0492], ["Sc", 0.2816, 0.5554, 0.7664], ["O", 0.9786, 0.4461, 0.3666], ["Sc", 0.32, 0.9631, 0.4163], ["Sc", 0.4312, 0.464, 0.2128], ["O", 0.2064, 0.4051, 0.4357], ["O", 0.6294, 0.9249, 0.8114], ["O", 0.863, 0.6341, 0.451], ["Si", 0.7771, 0.4049, 0.8198], ["O", 0.623, 0.5115, 0.2679], ["Si", 0.8334, 0.8667, 0.1804], ["O", 0.5416, 0.3433, 0.5344], ["Sc", 0.8444, 0.2219, 0.5542], ["O", 0.4979, 0.8783, 0.0389], ["O", 0.0887, 0.6028, 0.0775], ["Sc", 0.0899, 0.078, 0.5117], ["O", 0.0251, 0.9058, 0.597], ["O", 0.3537, 0.7826, 0.497], ["O", 0.7203, 0.9623, 0.236], ["O", 0.1506, 0.4405, 0.8207], ["Sc", 0.1303, 0.9435, 0.1876], ["O", 0.0372, 0.3829, 0.1455], ["O", 0.3489, 0.0709, 0.8385], ["O", 0.1015, 0.7311, 0.8647], ["Si", 0.9002, 0.491, 0.4865], ["Sc", 0.5241, 0.955, 0.2075], ["O", 0.1479, 0.1539, 0.1748], ["Si", 0.135, 0.1652, 0.0232], ["O", 0.46, 0.3137, 0.3192], ["Sc", 0.1069, 0.3112, 0.312], ["O", 0.2863, 0.5938, 0.9614], ["O", 0.9671, 0.1751, 0.3954], ["Sc", 0.615, 0.0304, 0.5014], ["O", 0.8108, 0.8553, 0.031], ["O", 0.0072, 0.2195, 0.9587], ["Sc", 0.7105, 0.7509, 0.4299], ["O", 0.219, 0.8106, 0.0664], ["O", 0.7136, 0.1713, 0.4121], ["O", 0.5342, 0.7982, 0.3317], ["O", 0.8369, 0.5329, 0.1451], ["O", 0.9626, 0.7939, 0.2317], ["O", 0.1287, 0.9405, 0.3768], ["Sc", 0.2263, 0.5823, 0.4746], ["O", 0.9353, 0.003, 0.1654], ["O", 0.4798, 0.0484, 0.3723], ["O", 0.1378, 0.0192, 0.9883], ["O", 0.6801, 0.4923, 0.752], ["O", 0.1567, 0.6601, 0.6441], ["Sc", 0.6422, 0.3412, 0.3731], ["Sc", 0.5363, 0.4903, 0.6308], ["Sc", 0.355, 0.3165, 0.4962], ["Sc", 0.618, 0.2371, 0.0453], ["O", 0.3312, 0.8295, 0.7952], ["O", 0.2394, 0.0039, 0.6182], ["Sc", 0.5147, 0.8305, 0.7063], ["Si", 0.7066, 0.5991, 0.1757], ["O", 0.9709, 0.4715, 0.6182], ["Sc", 0.8353, 0.8956, 0.6549], ["O", 0.2691, 0.3762, 0.1919], ["Sc", 0.3506, 0.1783, 0.2344], ["O", 0.378, 0.5995, 0.343], ["O", 0.5482, 0.69, 0.826], ["O", 0.6301, 0.6315, 0.0521], ["Sc", 0.0017, 0.8059, 0.4307], ["Si", 0.3487, 0.0771, 0.6888], ["O", 0.1065, 0.6652, 0.3669], ["Sc", 0.3383, 0.9213, 0.9583], ["O", 0.7597, 0.2741, 0.1891], ["O", 0.3523, 0.5045, 0.5962], ["O", 0.716, 0.3887, 0.9581], ["O", 0.3376, 0.2273, 0.6684], ["O", 0.3185, 0.9751, 0.2246], ["O", 0.9106, 0.4602, 0.8619], ["Sc", 0.1665, 0.834, 0.7054], ["O", 0.2454, 0.2557, 0.9753], ["O", 0.4718, 0.0188, 0.6281], ["O", 0.8366, 0.8869, 0.446], ["Sc", 0.8289, 0.1193, 0.2755], ["Sc", 0.9944, 0.5953, 0.2389], ["Sc", 0.9125, 0.0241, 0.9705], ["O", 0.8767, 0.9957, 0.8034], ["O", 0.4348, 0.4462, 0.8028], ["O", 0.8678, 0.7251, 0.7152], ["Si", 0.1739, 0.693, 0.992], ["O", 0.817, 0.2797, 0.7497], ["O", 0.6454, 0.8556, 0.5717], ["Sc", 0.1845, 0.4344, 0.0366]]}, "run_times": ["r²SCAN and HSE06 on the channel's crystal in our DFT code (8 atoms): 8 s on 16 vCPUs (Intel Xeon).", "melt and quench of the insulator on the channel with PET-MAD, 10 runs (284 atoms): 1,145 to 1,825 s each on 16 vCPUs (AMD EPYC, Intel Xeon).", "r²SCAN relaxation of the stack in our DFT code, 10 runs (380 atoms): 233 to 642 s each on 16 vCPUs (Intel Xeon).", "melt, quench and vibrations of the glass with PET-MAD, on its energy's gradient, 6 runs (104 atoms): 3,682 to 3,884 s each on 4 vCPUs (AMD EPYC).", "r²SCAN relaxation of the glass in our DFT code, 6 runs (104 atoms): 75 to 709 s each on 16 vCPUs (AMD EPYC, Intel Xeon).", "levels of the glass in our DFT code, once with HSE06 and twice with dielectric-dependent PBE0, 6 runs (104 atoms): 273 to 577 s each on 16 vCPUs (AMD EPYC, Intel Xeon)."]}